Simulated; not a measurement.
{"formula": "Y8GaAl2", "space_group": "C2/m", "property": "relaxed structure and formation energy", "method": {"name": "r²SCAN", "program": "dft", "known_error": "On alloys and other crystals with few anions or none in our tests, it missed measured formation enthalpies by 0.05 eV per atom and volumes by 1.5% on average. Its competing phases and elements may have used any of our builds. Put on one zero, their energies agreed within 0.13 meV per atom in nine of ten, but about one magnetic run in fifty ended in another state."}, "notes": ["The hull is built from a list of measured and predicted phases of these elements, in the same method. Most of those were relaxed by a learned potential and then loosely by DFT, which in a few left the potential's cell as it was.", "In our tests the cohesive energies of 22 transition metals missed by 0.4 eV per atom on average, and a compound carries its elements' errors in proportion.", "The states at the Fermi level are averaged over about 0.1 eV.", "A label such as Y1 counts that element's sites, in the structure's order.", "The formation energy is relative to hcp Y (ferromagnetic in r²SCAN, unlike the real metal; the moments lower that metal by about 40 meV per Y atom), α-Ga and fcc Al.", "Our list of phases has no other structure of this formula, so none was compared."], "caution": "Some of these results are doubtful; see the notes after them.", "values": {"formation_energy_eV_per_atom": -0.269, "energy_above_hull_meV_per_atom": 64, "cohesive_energy_eV_per_atom": 4.18, "band_gap_eV": 0.0, "states_at_fermi_level_per_eV_per_atom": 0.82, "unenhanced_sommerfeld_coefficient_mJ_per_K2_per_mol_of_atoms": 1.94, "density_g_per_cm3": 4.48, "volume_Å3_per_atom": 28.13, "magnetic_order": "ferromagnetic", "kind_of_order_is_decided_in_this_method": true, "net_moment_μB_per_formula_unit": 0.83, "dimensions_of_bonding": 3, "is_polar": false, "nearest_neighbours_Å": {"Y–Ga": 2.98, "Y–Al": 3.09}, "neighbours": {"Y1": "1 Ga at 3.14 Å, 2 Al at 3.38 Å and 10 Y at 3.38 to 3.75 Å", "Y2": "1 Ga at 2.98 Å, 3 Al (2 at 3.09 and 1 at 3.11 Å) and 7 Y at 3.36 to 3.74 Å", "Y3": "4 Al (1 at 3.10, 2 at 3.29 and 1 at 3.70 Å) and 8 Y at 3.36 to 3.68 Å", "Y4": "2 Ga at 3.03 Å, 1 Al at 3.09 Å and 8 Y at 3.32 to 3.75 Å", "Ga": "8 Y (2 at 2.98, 4 at 3.03 and 2 at 3.14 Å) [cube]", "Al": "10 Y at 3.09 to 3.70 Å"}, "lowest_mixture_of_other_formulas": [{"formula": "Y12GaAl7", "space_group": "I4/mcm", "share_of_atoms": 0.519, "formation_energy_eV_per_atom": -0.438, "structure_is_by_analogy": true}, {"formula": "Y", "share_of_atoms": 0.318}, {"formula": "Y3Ga2", "space_group": "I4/mcm", "share_of_atoms": 0.162, "formation_energy_eV_per_atom": -0.653, "structure_is_from": "the Materials Project"}], "energy_above_that_mixture_meV_per_atom": 64}, "structure": {"cell": {"a": 18.767, "b": 5.066, "c": 6.725, "beta": 104.58}, "sites": [["Y", "4i", 0.0918, 0, 0.4598], ["Y", "4i", 0.1564, 0, 0.9768], ["Y", "4i", 0.2896, 0, 0.6912], ["Y", "4i", 0.4773, 0, 0.2228], ["Ga", "2a", 0, 0, 0], ["Al", "4i", 0.316, 0, 0.2548]], "relaxed_in": "r²SCAN", "before_relaxation": {"source": "a calculated one from the Alexandria database", "space_group": "C2/m", "cell": {"a": 18.559, "b": 5.071, "c": 6.752, "beta": 103.78}, "sites": [["Y", "4i", 0.093, 0, 0.4608], ["Y", "4i", 0.1565, 0, 0.9717], ["Y", "4i", 0.2918, 0, 0.6946], ["Y", "4i", 0.4776, 0, 0.2274], ["Ga", "2a", 0, 0, 0], ["Al", "4i", 0.3135, 0, 0.2553]]}}, "notes_on_the_results": {"notes": ["DFT reaches this structure both by itself and after a learned potential has taken the relaxation's first steps. No distortion of lower symmetry was looked for, except any that an order of spins or orbitals brings, so the crystal may be unstable against one.", "DFT often gives a metal weak moments that the real one lacks, so this one's may not be real."]}, "run_times": {"relaxation_and_ground_state": ["The learned potential PET-MAD, first guess at the structure, which DFT may not use (11 atoms): 13 s on 4 vCPUs (AMD EPYC).", "r²SCAN single point, 2 runs (11 atoms, 36 k-points, spin-polarised): 28 to 61 s each on 4 vCPUs (AMD EPYC).", "r²SCAN single point, 13 runs (11 atoms): from 8 s (196 k-points, light settings) to 78 s (196 k-points, spin-polarised, light settings) on 16 vCPUs (AMD EPYC), summing to 7.8 min.", "r²SCAN relaxation, 3 runs (11 atoms): from 20 s (48 k-points, spin-polarised, 4 steps) to 91 s (128 k-points, spin-polarised, 8 steps) on 16 vCPUs (AMD EPYC), summing to 2.4 min.", "r²SCAN single point with band energies (11 atoms, 336 k-points, bands at 233 k-points, spin-polarised): 91 s on 16 vCPUs (AMD EPYC).", "Together these used 3.2 vCPU-hours."]}}